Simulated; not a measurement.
{"title": "The residual resistivity of amorphous HfN", "composition, at.%": {"Hf": 50.0, "N": 50.0}, "the perfect crystal": "HfN (rock salt), Fm-3m (225)", "series": ["The residual resistivity of amorphous Hf–N", "The residual resistivity of HfN (rock salt) as it loses its order", "The residual resistivity of amorphous nitrides"], "method": "The Kubo–Greenwood formula, summed by our own script on the levels and velocities of plane-wave PAW DFT in VASP 6.6.1, in r²SCAN, PBEsol and LDA, all on structures that PBEsol relaxed at 520 eV on 2×2×2 k-points. Each method has one self-consistent run on each cell, on 8 other inequivalent k-points, at 400 eV, with a Gaussian smearing of 0.1 eV and the PBE PAW datasets N and Hf_pv. The runs have no spin, and no moments were tried. A periodic cell conducts perfectly by itself, so each one's conductivity, as a mean over directions, was summed with an added scattering rate η of 0.1 to 0.5 eV (a Lorentzian's half width), and fitted to 1/(ρ + aη) + cη. The result is the cells' mean ρ, and the extrapolation is our own. The atoms are at rest, so it leaves out phonons, as well as grain boundaries, surfaces, spin–orbit coupling and localisation beyond the cell.", "structures found by": "Three glasses of 140 atoms in a cube were quenched on the learned potential PET-MAD-XS, which has no spin, with every mass set to 40 u. Each random packing was held at 4200 K for 4 ps, cooled to 1260 K at a fixed volume, in 5 ps, and then further at zero pressure. The learned potential PET-MAD relaxed its atoms, and PBEsol then relaxed those and its volume. That is a far faster quench than any real one, and a deposited film may be less dense, differently ordered, partly crystalline or of several phases.", "our tests": "We haven't tested the size of the glass's cell, or the speed of its quench.", "lab check": "This method missed its lab check on glasses. r²SCAN (or PBEsol, for one with moments) was off by a factor of 1.5 on average, where our limit for passing is 1.35, against the measured resistivities of 14 amorphous alloys of transition metals with Si, Al or N. It was too low for 12 of them, and sevenfold too low for the richest in Si. It also put two of Ti with Si in the wrong order, among three pairs that differ only in composition. All were of two elements, only one had N, and none had Cu, Ru, Rh, Ir, B, C, O or two transition metals.", "doubts": ["Some of these results are doubtful; see the notes after them."], "results": {"r²SCAN": {"the residual resistivity, in µΩ·cm": 452, "the same from each cell alone, µΩ·cm": [455, 513, 387], "the same from η of 0.2 to 0.6 eV, µΩ·cm": 440, "states at the Fermi level, per eV and atom": 0.27, "the perfect crystal's states there": 0.28, "energy over the perfect crystal, eV per atom": 0.441}, "PBEsol": {"the residual resistivity, in µΩ·cm": 390, "the same from each cell alone, µΩ·cm": [387, 453, 331], "the same from η of 0.2 to 0.6 eV, µΩ·cm": 380, "states at the Fermi level, per eV and atom": 0.31, "the perfect crystal's states there": 0.29, "energy over the perfect crystal, eV per atom": 0.501}, "LDA": {"the residual resistivity, in µΩ·cm": 382, "the same from each cell alone, µΩ·cm": [377, 445, 324], "the same from η of 0.2 to 0.6 eV, µΩ·cm": 372, "states at the Fermi level, per eV and atom": 0.31, "the perfect crystal's states there": 0.29, "energy over the perfect crystal, eV per atom": 0.534}}, "the methods' range, as % of their mean": 17, "each element's rough share of the states at the Fermi level within the atoms' spheres, in r²SCAN, %": {"Hf": 85, "N": 15}, "the relaxed cells, in PBEsol": {"density, g/cm³": 12.1, "the perfect crystal's density, g/cm³": 14.1, "swelling over the perfect crystal with as many atoms, % by volume (unsure by 0.5 points or more)": 16.7, "shortest and typical distance from an atom of the first element to the nearest of the second, Å": {"Hf–Hf": [2.7, 2.97], "Hf–N": [1.96, 2.1], "N–N": [2.49, 2.72]}}, "the first cell": {"vectors, Å": [[12.299, 0.0, 0.0], [0.0, 12.299, 0.0], [0.0, 0.0, 12.299]], "atoms, Å": [["N", 0.89, 3.12, 8.02], ["N", 4.96, 6.13, 7.78], ["N", 1.04, 11.72, 7.3], ["N", 10.48, 2.89, 4.87], ["N", 2.9, 5.24, 3.5], ["N", 4.07, 6.19, 11.93], ["N", 8.11, 1.89, 3.24], ["N", 6.48, 9.14, 2.07], ["N", 4.22, 7.69, 2.17], ["N", 10.53, 4.61, 7.23], ["N", 12.14, 4.82, 10.3], ["N", 6.44, 12.07, 5.16], ["N", 2.03, 1.82, 2.73], ["N", 9.37, 8.86, 7.27], ["N", 8.0, 8.77, 12.25], ["N", 11.78, 9.47, 4.69], ["N", 9.54, 11.23, 5.16], ["N", 0.61, 6.46, 4.2], ["N", 5.22, 2.75, 10.88], ["N", 3.29, 11.34, 3.61], ["N", 10.42, 2.61, 10.4], ["N", 2.19, 8.78, 5.44], ["N", 11.77, 7.17, 7.93], ["N", 4.55, 7.06, 5.14], ["N", 3.7, 4.1, 5.97], ["N", 5.71, 8.47, 8.68], ["N", 12.07, 10.9, 11.31], ["N", 9.61, 5.11, 11.7], ["N", 1.49, 7.28, 10.89], ["N", 7.23, 10.81, 8.19], ["N", 1.57, 0.84, 9.61], ["N", 10.72, 9.31, 1.53], ["N", 9.16, 9.88, 9.74], ["N", 7.67, 1.48, 10.0], ["N", 6.39, 5.65, 3.78], ["N", 7.95, 8.35, 4.24], ["N", 1.54, 11.64, 1.33], ["N", 5.66, 3.0, 4.49], ["N", 5.35, 9.63, 4.38], ["N", 3.88, 2.56, 8.33], ["N", 8.55, 10.81, 2.35], ["N", 8.92, 11.65, 12.06], ["N", 10.52, 0.71, 6.97], ["N", 10.46, 7.07, 5.14], ["N", 3.61, 0.62, 12.05], ["N", 12.11, 3.13, 1.97], ["N", 2.18, 3.23, 11.01], ["N", 4.07, 10.14, 7.18], ["N", 4.92, 1.9, 2.14], ["N", 9.71, 2.08, 0.67], ["N", 0.2, 1.6, 12.13], ["N", 7.65, 5.8, 6.43], ["N", 0.68, 9.52, 8.95], ["N", 6.46, 6.62, 10.8], ["N", 1.45, 8.61, 2.35], ["N", 1.94, 5.18, 0.78], ["N", 6.07, 11.09, 10.95], ["N", 0.65, 1.49, 5.76], ["N", 6.91, 3.43, 0.5], ["N", 11.74, 6.54, 1.32], ["N", 3.46, 0.69, 6.16], ["N", 8.66, 4.7, 2.82], ["N", 8.01, 1.91, 6.69], ["N", 10.6, 7.95, 10.86], ["N", 10.24, 12.26, 9.49], ["N", 8.1, 3.86, 8.92], ["N", 1.95, 6.09, 7.12], ["N", 3.86, 8.76, 11.54], ["N", 0.21, 11.91, 3.79], ["N", 8.8, 6.71, 9.1], ["Hf", 9.23, 1.11, 5.14], ["Hf", 2.0, 9.93, 7.24], ["Hf", 1.72, 3.06, 0.78], ["Hf", 10.63, 10.87, 3.15], ["Hf", 10.94, 8.79, 8.96], ["Hf", 0.15, 0.81, 1.99], ["Hf", 11.16, 5.06, 5.03], ["Hf", 4.49, 11.16, 5.42], ["Hf", 1.95, 1.32, 7.58], ["Hf", 3.48, 4.72, 8.01], ["Hf", 1.38, 10.12, 3.86], ["Hf", 11.86, 6.57, 11.55], ["Hf", 0.64, 5.23, 2.46], ["Hf", 8.55, 7.0, 11.23], ["Hf", 1.88, 4.95, 5.33], ["Hf", 4.69, 2.29, 6.34], ["Hf", 11.87, 11.83, 5.85], ["Hf", 5.92, 7.67, 3.61], ["Hf", 6.95, 0.26, 7.08], ["Hf", 4.21, 7.93, 6.97], ["Hf", 9.93, 4.74, 9.51], ["Hf", 2.71, 7.39, 3.85], ["Hf", 4.45, 9.88, 2.52], ["Hf", 1.52, 7.39, 8.71], ["Hf", 2.28, 5.28, 10.98], ["Hf", 5.67, 4.69, 11.6], ["Hf", 3.45, 1.89, 10.27], ["Hf", 8.44, 3.0, 11.38], ["Hf", 7.05, 10.66, 0.64], ["Hf", 5.75, 7.89, 0.35], ["Hf", 9.73, 9.03, 5.26], ["Hf", 1.47, 12.3, 11.6], ["Hf", 5.55, 5.29, 5.66], ["Hf", 9.97, 9.74, 11.81], ["Hf", 1.73, 9.36, 10.76], ["Hf", 3.66, 3.18, 3.48], ["Hf", 11.49, 2.6, 6.79], ["Hf", 8.68, 8.6, 2.05], ["Hf", 9.72, 6.65, 7.16], ["Hf", 9.96, 3.05, 2.76], ["Hf", 7.29, 10.41, 3.99], ["Hf", 11.57, 7.84, 3.08], ["Hf", 3.96, 5.55, 1.72], ["Hf", 8.74, 0.52, 1.63], ["Hf", 0.39, 9.99, 0.98], ["Hf", 2.47, 7.63, 0.62], ["Hf", 9.79, 5.73, 1.46], ["Hf", 5.27, 10.43, 8.84], ["Hf", 0.31, 7.67, 5.91], ["Hf", 0.36, 2.65, 10.03], ["Hf", 6.84, 5.71, 8.66], ["Hf", 6.75, 3.95, 2.59], ["Hf", 3.32, 0.38, 1.85], ["Hf", 10.64, 0.53, 11.51], ["Hf", 6.24, 1.2, 3.62], ["Hf", 6.21, 2.72, 9.06], ["Hf", 0.31, 2.72, 4.06], ["Hf", 11.16, 3.48, 0.01], ["Hf", 7.84, 8.76, 8.64], ["Hf", 4.25, 10.79, 11.78], ["Hf", 8.43, 6.22, 4.31], ["Hf", 5.7, 1.62, 0.28], ["Hf", 8.55, 3.89, 6.78], ["Hf", 9.47, 11.13, 7.65], ["Hf", 2.15, 0.63, 4.57], ["Hf", 12.25, 11.54, 9.1], ["Hf", 4.49, 7.26, 10.02], ["Hf", 7.95, 11.68, 10.17], ["Hf", 0.17, 5.08, 8.03], ["Hf", 9.4, 1.66, 8.7]]}, "notes_on_the_results": {"doubts": ["Above about 300 µΩ·cm, localisation and the functionals' too small gaps matter, so the true value may be far higher.", "A glass began to crystallise in its first quench, and was cooled again faster."]}, "run_times": ["melting and quenching, on the learned potential PET-MAD-XS, 3 runs (140 atoms): 1,980 to 2,015 s each on 4 vCPUs (AMD EPYC).", "relaxations with the learned potential PET-MAD, and not DFT, 4 runs (140 to 208 atoms): 17 to 61 s each on 4 vCPUs (AMD EPYC, Intel Xeon).", "PBEsol relaxation, in VASP, 7 runs (140 to 208 atoms): 767 to 3,773 s each on 32 vCPUs (AMD EPYC, Intel Xeon).", "r²SCAN single point with optical matrix elements, in VASP, 6 runs (140 to 208 atoms): 613 to 2,294 s each on 32 vCPUs (AMD EPYC, Intel Xeon).", "PBEsol single point with optical matrix elements, in VASP, 6 runs (140 to 208 atoms): 406 to 1,639 s each on 32 vCPUs (AMD EPYC, Intel Xeon).", "LDA single point with optical matrix elements, in VASP, 6 runs (140 to 208 atoms): 522 to 2,125 s each on 32 vCPUs (AMD EPYC)."]}